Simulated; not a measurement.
{"formula": "HfPTe", "space_group": "Immm", "property": "relaxed structure and formation energy", "method": {"name": "r²SCAN", "program": "dft", "known_error": "On compounds other than oxides and halides in our tests, it missed measured formation enthalpies by 0.06 eV per atom and volumes by 1.6% on average. Its competing phases and elements may have used any of our builds. Put on one zero, their energies agreed within 0.13 meV per atom in nine of ten, but about one magnetic run in fifty ended in another state."}, "notes": ["A learned potential took the relaxation's first steps, and DFT finished it. No distortion of lower symmetry was looked for, except any that an order of spins or orbitals brings, so the crystal may be unstable against one.", "The values with spin–orbit coupling rest on a further run, with no atom moved. All the others leave it out.", "The hull is built from a list of measured and predicted phases of these elements, in the same method. Most of those were relaxed by a learned potential and then loosely by DFT, which in a few left the potential's cell as it was.", "In our tests the cohesive energies of 22 transition metals missed by 0.4 eV per atom on average, and a compound carries its elements' errors in proportion.", "The states at the Fermi level are averaged over about 0.1 eV.", "The formation energy is relative to hcp Hf, black P (measured enthalpies usually start from red P or else from white P, which lies higher) and trigonal Te.", "Our list of phases has no other structure of this formula, so none was compared."], "structure": {"cell": {"a": 3.657, "b": 5.662, "c": 13.133}, "sites": [["Hf", "4i", 0, 0, 0.3781], ["P", "4g", 0, 0.3025, 0], ["Te", "4j", 0.5, 0, 0.2021]], "relaxed_in": "r²SCAN", "before_relaxation": {"source": "a calculated one from the Alexandria database", "space_group": "Immm", "cell": {"a": 3.65, "b": 5.643, "c": 13.206}, "sites": [["Hf", "4i", 0, 0, 0.3785], ["P", "4g", 0, 0.3, 0], ["Te", "4j", 0.5, 0, 0.202]]}}, "values": {"formation_energy_eV_per_atom": -0.958, "energy_above_hull_meV_per_atom": 47, "cohesive_energy_eV_per_atom": 4.96, "band_gap_eV": 0.0, "states_at_fermi_level_per_eV_per_atom": 0.07, "unenhanced_sommerfeld_coefficient_mJ_per_K2_per_mol_of_atoms": 0.17, "density_g_per_cm3": 8.23, "volume_Å3_per_atom": 22.66, "magnetic_order": "none", "formation_energy_with_spin_orbit_eV_per_atom": -0.955, "band_gap_with_spin_orbit_eV": 0.0, "states_at_fermi_level_with_spin_orbit_per_eV_per_atom": 0.05, "dimensions_of_bonding": 3, "is_polar": false, "nearest_neighbours_Å": {"P–P": 2.24, "Hf–P": 2.68, "Hf–Te": 2.95}, "neighbours": {"Hf": "4 P at 2.68 Å, 4 Te (2 at 2.95 and 2 at 3.02 Å) and 1 Hf at 3.20 Å", "P": "1 P at 2.24 Å and 4 Hf at 2.68 Å", "Te": "4 Hf (2 at 2.95 and 2 at 3.02 Å)"}, "lowest_mixture_of_other_formulas": [{"formula": "HfTe2", "space_group": "P-3m1", "share_of_atoms": 0.5, "formation_energy_eV_per_atom": -0.994, "structure_is_from": "the Materials Project"}, {"formula": "HfP2", "space_group": "I4/mcm", "share_of_atoms": 0.5, "formation_energy_eV_per_atom": -1.018, "structure_is_from": "Alexandria"}], "energy_above_that_mixture_meV_per_atom": 47}, "notes_on_the_results": {"notes": ["Through its 4 P and 4 Te, Hf shares faces with 3 Hf, edges with 6 Hf, and corners with 2 Hf.", "No lower state came from starting with parallel spins.", "It has no gap, as the valence and conduction bands overlap, by at least 0.26 eV.", "With spin–orbit coupling it has no gap, as the valence and conduction bands overlap by at least 0.04 eV. Without it there is none, as they overlap by at least 0.26 eV. The two overlaps come from different k-points, so a change in them needn't all be the coupling's."]}, "run_times": {"relaxation_and_ground_state": ["The learned potential PET-MAD, first guess at the structure, which DFT may not use (6 atoms): 10 s on 4 vCPUs (AMD EPYC).", "r²SCAN single point, 5 runs (6 atoms): from 9 s (240 k-points, light settings) to 21 s (800 k-points) on 4 vCPUs (AMD EPYC), summing to 68 s.", "r²SCAN relaxation (6 atoms, 320 k-points, 5 steps): 9 s on 16 vCPUs (AMD EPYC).", "r²SCAN single point with band energies, 2 runs (6 atoms, 432 k-points): 11 s (bands at 258 k-points) and 15 s (bands at 916 k-points) on 16 vCPUs (AMD EPYC).", "r²SCAN single point with band energies (6 atoms, 432 k-points, bands at 19 k-points): 14 s on 4 vCPUs (AMD EPYC).", "r²SCAN single point with density of states (6 atoms, 135 k-points, 1,080-point k-mesh for the density of states): 19 s on 4 vCPUs (AMD EPYC).", "r²SCAN+SOC single point with density of states (6 atoms, 135 k-points, 1,080-point k-mesh for the density of states): 58 s on 16 vCPUs (Intel Xeon).", "r²SCAN+SOC single point with band energies (6 atoms, 135 k-points, bands at 11 k-points): 21 s on 4 vCPUs (AMD EPYC).", "Together these used 34 vCPU-minutes."]}}